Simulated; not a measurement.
{"series": "Permittivity and gap: Ruddlesden–Popper Baₙ₊₁ZrₙO₃ₙ₊₁, as a (001) film at +2% biaxial strain", "what_changes": "n", "about": "These values are gathered from the members' own records, and the series may have further members that aren't given here. A pair of members is compared in the methods that have both. The methods disagree on it if two put it in opposite orders, each by more than any stated margin, and it's otherwise too close to tell if one is within that margin. Signs are counted likewise. A percentage is null where the mean size is within the margin. Agreement between methods doesn't show that they're right.", "quantities": [{"quantity": "1000 over the static permittivity normal to the film", "methods_and_checks": ["DFT in VASP at 0 K, in small ordered cells, from structures that the learned potential PET-MAD proposed. Each functional has its own relaxations. A ferroelectric cell's permittivity is that of one frozen domain. So a dopant or strain that makes it more polar can lower it here, and yet raise it at room temperature, by bringing the Curie point nearer. No such permittivity has a check against measurements. Of the checks against measurements that bear on such cells, r²SCAN+rVV10 passed 2 and missed 1, as the members' records say."], "members": [{"member": "1", "r²SCAN+rVV10": 55.1, "PBEsol": 53.1, "LDA": 56.6}, {"member": "2", "note": "Its own record lists a doubt.", "r²SCAN+rVV10": 46.6, "PBEsol": 43.9, "LDA": 46.6}, {"member": "3", "note": "Its own record lists a doubt.", "r²SCAN+rVV10": 41.4, "PBEsol": 38.4, "LDA": 41.1}, {"member": "∞, the perovskite", "note": "Its own record lists a doubt.", "r²SCAN+rVV10": 25.5, "PBEsol": 21.8, "LDA": 24.6}], "agreement": {"margin": 0.6, "all methods": {"on_each_member's_sign": {"agree": 4, "disagree": 0}, "on_each_pair's_order": {"agree": 6, "disagree": 0}}, "PBEsol against r²SCAN+rVV10": {"on_each_member's_sign": {"agree": 4, "disagree": 0}, "on_each_pair's_order": {"agree": 6, "disagree": 0}, "mean_difference": -2.85, "mean_absolute_difference_as_percent_of_the_mean_size": 6.8, "mean_absolute_difference_in_changes_between_members_as_percent_of_their_mean_size": 5.7}, "LDA against r²SCAN+rVV10": {"on_each_member's_sign": {"agree": 4, "disagree": 0}, "on_each_pair's_order": {"agree": 6, "disagree": 0}, "mean_difference": 0.075, "mean_absolute_difference_as_percent_of_the_mean_size": 1.6, "mean_absolute_difference_in_changes_between_members_as_percent_of_their_mean_size": 8.0}}}, {"quantity": "1000 over the mean static permittivity", "methods_and_checks": ["DFT in VASP at 0 K, in small ordered cells, from structures that the learned potential PET-MAD proposed. Each functional has its own relaxations. A ferroelectric cell's permittivity is that of one frozen domain. So a dopant or strain that makes it more polar can lower it here, and yet raise it at room temperature, by bringing the Curie point nearer. No such permittivity has a check against measurements. Of the checks against measurements that bear on such cells, r²SCAN+rVV10 passed 2 and missed 1, as the members' records say."], "members": [{"member": "1", "r²SCAN+rVV10": 19.9, "PBEsol": 22.3, "LDA": 25.2}, {"member": "2", "note": "Its own record lists a doubt.", "r²SCAN+rVV10": 16.3, "PBEsol": 10.8, "LDA": 11.7}, {"member": "3", "note": "Its own record lists a doubt.", "r²SCAN+rVV10": 15.2, "PBEsol": 9.8, "LDA": 11.6}, {"member": "∞, the perovskite", "note": "Its own record lists a doubt.", "r²SCAN+rVV10": 12.4, "PBEsol": 9.7, "LDA": 13.1}], "agreement": {"margin": 0.4, "all methods": {"on_each_member's_sign": {"agree": 4, "disagree": 0}, "on_each_pair's_order": {"agree": 3, "disagree": 2, "too_close_to_tell": 1}}, "PBEsol against r²SCAN+rVV10": {"on_each_member's_sign": {"agree": 4, "disagree": 0}, "on_each_pair's_order": {"agree": 5, "disagree": 0, "too_close_to_tell": 1}, "mean_difference": -2.8, "mean_absolute_difference_as_percent_of_the_mean_size": 25.1, "mean_absolute_difference_in_changes_between_members_as_percent_of_their_mean_size": 111.9}, "LDA against r²SCAN+rVV10": {"on_each_member's_sign": {"agree": 4, "disagree": 0}, "on_each_pair's_order": {"agree": 3, "disagree": 2, "too_close_to_tell": 1}, "mean_difference": -0.55, "mean_absolute_difference_as_percent_of_the_mean_size": 22.3, "mean_absolute_difference_in_changes_between_members_as_percent_of_their_mean_size": 144.1}}}, {"quantity": "the permittivity between fields of ±1 MV/cm normal to the film", "methods_and_checks": ["DFT in VASP at 0 K, in small ordered cells, from structures that the learned potential PET-MAD proposed. Each functional has its own relaxations. For such cells it has no check against measurements."], "members": [{"member": "1", "r²SCAN+rVV10": 18.3, "PBEsol": 18.8, "LDA": 17.7}, {"member": "2", "note": "Its own record lists a doubt.", "r²SCAN+rVV10": 21.4, "PBEsol": 22.8, "LDA": 21.4}, {"member": "3", "note": "Its own record lists a doubt.", "r²SCAN+rVV10": 24.2, "PBEsol": 26.1, "LDA": 24.4}, {"member": "∞, the perovskite", "note": "Its own record lists a doubt.", "r²SCAN+rVV10": 39.1, "PBEsol": 45.5, "LDA": 40.5}], "agreement": {"margin": 1.2, "all methods": {"on_each_member's_sign": {"agree": 4, "disagree": 0}, "on_each_pair's_order": {"agree": 6, "disagree": 0}}, "PBEsol against r²SCAN+rVV10": {"on_each_member's_sign": {"agree": 4, "disagree": 0}, "on_each_pair's_order": {"agree": 6, "disagree": 0}, "mean_difference": 2.55, "mean_absolute_difference_as_percent_of_the_mean_size": 9.9, "mean_absolute_difference_in_changes_between_members_as_percent_of_their_mean_size": 27.9}, "LDA against r²SCAN+rVV10": {"on_each_member's_sign": {"agree": 4, "disagree": 0}, "on_each_pair's_order": {"agree": 6, "disagree": 0}, "mean_difference": 0.25, "mean_absolute_difference_as_percent_of_the_mean_size": 2.1, "mean_absolute_difference_in_changes_between_members_as_percent_of_their_mean_size": 9.5}}}, {"quantity": "the gap, in eV", "methods_and_checks": ["DFT in VASP at 0 K, in small ordered cells, from structures that the learned potential PET-MAD proposed. Each functional has its own relaxations, but for the hybrids and any G₀W₀, which are on the r²SCAN+rVV10 structures. Of the checks against measurements that bear on such cells, HSE06 passed 1 and missed none, as the members' records say."], "members": [{"member": "1", "r²SCAN+rVV10": 3.46, "PBEsol": 2.92, "LDA": 2.89, "HSE06": 4.5, "dielectric-dependent hybrid": 4.98}, {"member": "2", "note": "Its own record lists a doubt.", "r²SCAN+rVV10": 3.55, "PBEsol": 3.02, "LDA": 3.02, "HSE06": 4.56, "dielectric-dependent hybrid": 4.97}, {"member": "3", "note": "Its own record lists a doubt.", "r²SCAN+rVV10": 3.56, "PBEsol": 3.04, "LDA": 3.05, "HSE06": 4.56, "dielectric-dependent hybrid": 4.95}, {"member": "∞, the perovskite", "note": "Its own record lists a doubt.", "r²SCAN+rVV10": 3.58, "PBEsol": 3.1, "LDA": 3.15, "HSE06": 4.59, "dielectric-dependent hybrid": 4.9}], "agreement": {"margin": 0.02, "all methods": {"on_each_member's_sign": {"agree": 4, "disagree": 0}, "on_each_pair's_order": {"agree": 0, "disagree": 4, "too_close_to_tell": 2}}, "PBEsol against r²SCAN+rVV10": {"on_each_member's_sign": {"agree": 4, "disagree": 0}, "on_each_pair's_order": {"agree": 4, "disagree": 0, "too_close_to_tell": 2}, "mean_difference": -0.517, "mean_absolute_difference_as_percent_of_the_mean_size": 14.6, "mean_absolute_difference_in_changes_between_members_as_percent_of_their_mean_size": 51.4}, "LDA against r²SCAN+rVV10": {"on_each_member's_sign": {"agree": 4, "disagree": 0}, "on_each_pair's_order": {"agree": 4, "disagree": 0, "too_close_to_tell": 2}, "mean_difference": -0.51, "mean_absolute_difference_as_percent_of_the_mean_size": 14.4, "mean_absolute_difference_in_changes_between_members_as_percent_of_their_mean_size": 118.9}, "HSE06 against r²SCAN+rVV10": {"on_each_member's_sign": {"agree": 4, "disagree": 0}, "on_each_pair's_order": {"agree": 4, "disagree": 0, "too_close_to_tell": 2}, "mean_difference": 1.01, "mean_absolute_difference_as_percent_of_the_mean_size": 28.7, "mean_absolute_difference_in_changes_between_members_as_percent_of_their_mean_size": 32.4}, "dielectric-dependent hybrid against r²SCAN+rVV10": {"on_each_member's_sign": {"agree": 4, "disagree": 0}, "on_each_pair's_order": {"agree": 0, "disagree": 3, "too_close_to_tell": 3}, "mean_difference": 1.41, "mean_absolute_difference_as_percent_of_the_mean_size": 39.9, "mean_absolute_difference_in_changes_between_members_as_percent_of_their_mean_size": 170.3}}}]}